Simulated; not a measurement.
{"formula": "Mg2Pt5Si", "space_group": "Pbam", "property": "orbital make-up of the electronic states", "method": {"name": "r²SCAN, with Löwdin's projections of the states", "program": "our DFT code", "known_error": "In our tests on 61 crystals, our DFT code and VASP agreed within 0.05 eV on a centre and 1 point on a share nine times in ten, but another choice of orbitals often changes a share by 10 to 60% of itself, and typically moves a centre by 0.1 eV, or by 0.3 for an early metal's d and 0.7 for a metal's p."}, "notes": ["Our DFT code projects the states on free atoms' orbitals, made orthogonal by Löwdin's method, and our own script averages over energy, so counts and shares are approximate.", "A shell's centre is the mean energy of the middle 80% of its filled states, over all its element's atoms, and its marks are the means around their 10% and 90% points. Its count includes its share of the bonds, so a formally empty shell has one too.", "Energies are from the Fermi level, and states are counted down to −12 eV, or −17 for Si 3p. A shell may have gaps between its marks, so its centre is a mean and needn't be a level. Weight in a distant band can pull a mark far out, and the centre too.", "Densities of states are of both spins, and are converged to about 5%, except beside narrow peaks and in dips. Those at the Fermi level are averaged over about 0.1 eV, so beside a steep edge they take in its tail.", "These states are calculated without spin–orbit coupling, which would split Pt 5d."], "caution": "Some of these results are doubtful; see the notes after them.", "structure": {"cell": {"a": 5.483, "b": 10.651, "c": 4.026}, "sites": [["Mg", "4g", 0.1746, 0.1427, 0], ["Pt", "2b", 0, 0, 0.5], ["Pt", "4g", 0.1873, 0.3985, 0], ["Pt", "4h", 0.0638, 0.736, 0.5], ["Si", "2d", 0, 0.5, 0.5]], "relaxed_in": "r²SCAN", "starting_structure": "a calculated one from the Alexandria database"}, "values": {"filled_shells": {"Pt 5d": {"electrons_per_atom": 9.2, "centre_eV": -3.7, "lower_mark_eV": -6.0, "upper_mark_eV": -1.6}, "Si 3p": {"electrons_per_atom": 3.0, "centre_eV": -5.16, "lower_mark_eV": -7.7, "upper_mark_eV": -1.2}}, "states_at_the_fermi_level_per_eV_per_atom": 0.14, "mean_states_per_eV_per_atom_in_ranges_from_the_fermi_level": {"−1.5 to 0 eV": 0.43, "−0.3 to 0 eV": 0.14, "0 to 0.3 eV": 0.13, "0 to 1.5 eV": 0.3}, "shares_at_the_fermi_level_percent": {"Pt 5d": 46, "Si 3p": 14, "the rest": 40}, "states_at_the_fermi_level_per_eV_per_atom_of_its_element": {"Pt 5d": 0.1, "Si 3p": 0.15}}, "ground_state": {"method": "r²SCAN", "program": "our DFT code", "energy_above_hull_meV_per_atom": 0, "magnetic_order": "none"}, "notes_on_the_results": {"notes": ["Within 1.5 eV of the Fermi level the density of states, per eV and atom and averaged over about 0.1 eV, is highest (0.74) at the lower end of that range. Within 1.5 eV of the Fermi level it is lowest (0.13) at +0.15 eV.", "The rest of the states lies in shells that aren't named, such as most elements' outer s, or in no orbital, as between the atoms. At the Fermi level it is so large that the named shells are a poor description. Most metals' empty p shells aren't projected on, so their neighbours' counts and shares take in part of that weight."]}, "run_times": {"this_property": ["Our DFT code, r²SCAN single point with density of states (16 atoms, 252 k-points, 1,344-point k-mesh for the density of states): 75 s on 16 vCPUs (Intel Xeon)."]}}